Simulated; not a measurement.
{"formula": "Sr2Sn", "space_group": "Pnma", "property": "Mössbauer parameters", "of": {"nucleus": "119Sn"}, "method": {"name": "r²SCAN", "program": "dft", "known_error": "In our tests its isomer shifts missed 27 measured ones by 0.12 mm/s on average, and its splittings were typically a quarter off, and too large for tin(II)."}, "notes": ["The parameters are for atoms at rest. The splitting has the sign of eQVzz, for the excited nucleus's tabulated quadrupole moment Q of −132 mb (Stone, IAEA, INDC(NDS)-0833, 2021).", "The isomer shift is against CaSnO₃ or SnO₂, from the density at the nucleus by a straight line that is fitted to measured shifts. How well it ranks similar crystals hasn't been tested.", "Spin–orbit coupling is left out, which can move the gradients at and beside Sn. In our tests it moved some heavy elements' by next to nothing, and Bi's in Bi₂Se₃ by over half."], "caution": "The crystal's structure or ground state is in some doubt; see the notes after the results.", "structure": {"cell": {"a": 8.461, "b": 5.377, "c": 10.101}, "sites": [["Sr", "4c", 0.0206, 0.25, 0.1794], ["Sr", "4c", 0.1544, 0.25, 0.5744], ["Sn", "4c", 0.2518, 0.25, 0.8941]], "relaxed_in": "r²SCAN", "starting_structure": "a measured one from the Crystallography Open Database"}, "values": {"sites": {"Sn": {"isomer_shift_mm_per_s": 1.85, "quadrupole_splitting_mm_per_s": -0.16, "Vzz_1e21_V_per_m2": 1.88, "asymmetry": 0.41, "Vzz_axis": "towards a neighbouring Sr"}}}, "ground_state": {"method": "r²SCAN", "program": "dft", "energy_above_hull_meV_per_atom": 0, "magnetic_order": "none"}, "notes_on_the_results": {"notes": ["By Löwdin's projections, Sn's valence shell holds 1.33 s and 3.42 p electrons, of which the p orbital along the axis of Vzz holds 1.13 electrons, and the two across it 1.14 each on average. These counts move charge from anions to cations, so they compare only between sites with like neighbours, and to about 0.03 electron. So small an imbalance says little about the gradient. In a few test crystals an s electron was worth about +3.6 mm/s of shift, and a p electron −0.4.", "The remaining notes are on the crystal's structure and ground state.", "Learned potentials relaxed some other structures of this formula and put them higher, and DFT didn't calculate them, so one may still be lower.", "At its size, the gap in r²SCAN is typically 20 to 40% too narrow, by our tests, and can be under half the real one."]}, "run_times": {"this_property": ["r²SCAN single point with electric field gradients (12 atoms, 90 k-points): 11 s on 4 vCPUs (AMD EPYC).", "r²SCAN single point (12 atoms, 90 k-points): 16 s on 4 vCPUs (AMD EPYC).", "Together these used 1.8 vCPU-minutes."]}}